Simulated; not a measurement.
{"material": "amorphous SiO₂/largely crystalline HfO₂ with an oxide layer of 75% Y and 25% B", "family": "dipole layers between amorphous silica and largely crystalline hafnia", "design": {"dopant": "Y", "codopant": "B", "share": 25}, "added_cations_1e14_per_cm2": {"B": 1.81, "Y": 5.44}, "method": "Learned potentials made this structure. NEP89 quenched the two films, and PET-MAD relaxed them, and then, with every mass set to 25 u, melted the middle of the stack at 5000 K, held it at 3200 K for 4.5 ps, cooled it to 1400 K in 9 ps and then to 100 K, and relaxed it. r²SCAN at 500 eV (PAW, Γ point, dipole correction) then relaxed it for up to 12 steps, towards 0.12 eV/Å. Atoms tagged 0 stayed where the potentials put them, and those tagged 2 moved as one body. The undoped stacks' and crystalline oxides' values were calculated beforehand in the DFT code, with the same PAW files. A threshold shift is the vacuum step of a blank, which is the same stack with a layer of HfO₂, less this stack's.", "check_against_measurements": "This method missed its check: for six elements, differences between mean shifts were 0.32 V off, where 0.25 was allowed and predicting no change gives 0.44. That supports a large change's direction, and not its size. The other quantities are unchecked. No measured shift was compared for B. Measured with Y alone, in other stacks: −0.14 V for 0.1 nm of its oxide, and −0.22 V for 0.7 nm (Zheng et al., IEEE Transactions on Electron Devices, 2022).", "limits": "There is no silicon channel, gate metal or fixed charge, and the layer was put at the interface by hand. The potentials have no explicit long-range electrostatics. PET-MAD's energies favour large dipoles more than r²SCAN's do, so it probably exaggerates differences between layers. The slab's free faces can set its gap. The melt's height is fixed by an assumed volume for each oxide, which the added thickness mostly repeats.", "note": "This is one small glass. Its step scatters from glass to glass by 0.6 to 1.2 V, depending on the layer, so only the mean of many is a prediction. A state's shares are as the DFT code divides it among the atoms, and another division would give other shares.", "zero_of_the_shifts": "The blank only adds HfO₂ to HfO₂, which should shift nothing, yet its vacuum step lies 0.26 ± 0.05 V from that of the stack with no layer, for an unknown cause. So the zero of these shifts is unsure by about that much, and those from the blank were mostly more negative than the measured ones.", "threshold_shift_of_all_cells_V": {"mean": -0.289, "standard_error": 0.069, "cells": 127, "mean_from_the_stack_with_no_layer": -0.021}, "r2SCAN": {"vacuum_step_hafnia_less_silica_eV": -1.376, "slab_gap_eV": 4.413, "highest_filled_state_shares": {"Si": 0.03, "O": 0.95, "Hf": 0.0, "Y": 0.02, "B": 0.0}, "lowest_empty_state_shares": {"Si": 0.0, "O": 0.43, "Hf": 0.54, "Y": 0.03, "B": 0.0}, "threshold_shift_V": -0.419, "largest_force_left_eV_per_angstrom": 0.049, "dopants": {"B": {"effective_coordination_number": 2.33, "oxygen_bond_angstrom": 1.313, "share_of_its_oxygens_on_Si": 0.0, "share_of_its_oxygens_on_Hf": 0.25}, "Y": {"effective_coordination_number": 4.88, "oxygen_bond_angstrom": 2.248, "share_of_its_oxygens_on_Si": 0.52, "share_of_its_oxygens_on_Hf": 0.33}}, "Si_O_Si_bridges": 44, "oxygens_on_one_Si": 9, "O_O_bonds": 0}, "structure_from_the_learned_potentials": {"cell_angstrom": [10.5, 10.5, 29.0], "elements": "Si O O Si O O Si O O O O O O O O O O O Si Si O Si O O O O Si Si O O Si O O Si Si O Si O Si Si O O O O Si Si O O O O O O O Si Si O O O Si Si Si O O Si O O O Si O O O Si O O O O Hf O O O O Hf O O O O Hf O O O O O O Hf O Hf O O Hf O O O O Hf Hf Hf Hf Hf O Hf Hf Hf Hf O Hf Hf Hf O Hf O O O O Hf O Hf O O O O O O O O O O Hf O O Hf O Hf O O O Y O O Y O O Y O O Y O O O Y O O B Y B", "tags": "00100110100011011001000010011011101100100111100001101101110010010111010111121121111211222212122221221222112121112122112211122111221212221122211211111111111111111111", "positions_angstrom": [[9.808, 4.388, 6.123], [6.827, 3.411, 7.917], [10.073, 6.982, 12.11], [0.954, 9.727, 6.57], [6.502, 7.398, 5.575], [3.25, 8.5, 9.352], [3.017, 4.531, 9.33], [2.878, 5.903, 8.479], [8.446, 7.452, 9.954], [0.759, 0.532, 5.585], [5.803, 4.938, 6.127], [9.678, 7.114, 7.578], [2.972, 7.253, 11.939], [2.746, 9.727, 11.441], [9.866, 4.404, 7.738], [4.718, 6.907, 10.155], [0.915, 10.469, 18.103], [4.779, 7.23, 7.412], [6.358, 0.833, 6.559], [8.785, 0.464, 11.313], [8.28, 4.0, 5.729], [10.03, 7.358, 6.015], [0.396, 3.266, 5.63], [7.738, 0.859, 7.457], [6.244, 4.671, 10.087], [0.888, 8.255, 5.889], [6.811, 3.658, 6.32], [9.125, 6.363, 11.005], [9.644, 1.556, 12.234], [4.859, 0.7, 7.275], [0.011, 4.16, 9.22], [3.191, 5.286, 13.637], [6.238, 7.922, 19.86], [3.263, 0.778, 7.709], [5.82, 3.45, 9.135], [3.235, 4.72, 10.953], [3.914, 7.117, 8.755], [10.159, 9.804, 7.592], [5.977, 1.807, 11.486], [6.037, 6.415, 6.77], [4.265, 3.652, 8.736], [1.741, 1.661, 11.46], [6.08, 2.053, 9.898], [1.598, 3.86, 9.047], [3.896, 8.322, 10.928], [0.844, 1.93, 6.435], [7.196, 6.24, 7.928], [6.655, 10.052, 5.578], [10.175, 5.834, 5.449], [4.442, 1.298, 11.731], [10.05, 5.474, 10.028], [2.39, 1.992, 6.998], [7.892, 5.588, 11.84], [3.034, 0.784, 10.97], [7.415, 8.677, 5.972], [9.296, 9.651, 12.088], [10.173, 3.008, 10.33], [3.208, 0.922, 9.347], [9.21, 0.554, 8.104], [8.287, 7.394, 8.347], [0.904, 8.574, 15.531], [6.299, 2.237, 5.714], [8.869, 8.301, 5.327], [3.65, 5.739, 12.159], [10.222, 1.77, 7.635], [6.306, 3.256, 12.246], [7.214, 0.761, 11.836], [6.476, 4.803, 11.66], [7.6, 8.695, 7.614], [8.997, 0.465, 9.718], [2.43, 9.941, 7.239], [0.384, 2.576, 11.763], [4.643, 5.523, 17.788], [2.648, 2.659, 19.699], [4.458, 3.038, 18.034], [6.233, 8.945, 23.661], [6.264, 4.05, 18.249], [7.584, 1.633, 15.148], [2.735, 8.948, 23.663], [0.918, 2.951, 17.855], [9.645, 5.395, 19.913], [9.589, 9.492, 18.27], [4.575, 0.256, 17.975], [4.48, 6.542, 21.659], [2.529, 7.92, 19.351], [6.227, 6.567, 15.126], [4.478, 2.544, 23.235], [9.731, 6.506, 23.62], [0.982, 9.267, 21.85], [2.731, 3.693, 23.673], [10.124, 8.41, 16.552], [6.229, 1.251, 23.606], [9.779, 2.683, 19.733], [2.732, 10.382, 22.13], [0.974, 1.296, 21.65], [6.234, 10.382, 22.133], [4.477, 1.292, 21.65], [6.216, 5.386, 19.927], [9.733, 10.386, 22.136], [9.733, 8.95, 23.668], [7.82, 8.184, 17.873], [4.482, 9.265, 21.844], [7.982, 1.295, 21.654], [4.483, 7.798, 23.24], [0.944, 1.545, 19.487], [8.048, 1.636, 19.54], [0.979, 2.544, 23.24], [2.642, 4.118, 18.14], [6.226, 3.693, 23.663], [0.973, 6.678, 19.62], [7.945, 6.771, 19.522], [9.756, 4.229, 18.021], [7.984, 7.798, 23.24], [2.82, 5.412, 19.931], [6.23, 5.133, 22.139], [2.73, 5.134, 22.145], [4.497, 6.751, 19.42], [1.062, 7.278, 14.537], [0.982, 7.8, 23.245], [9.73, 1.254, 23.611], [0.623, 3.646, 12.918], [9.672, 0.147, 20.007], [5.149, 9.717, 14.712], [9.732, 5.136, 22.146], [7.985, 6.544, 21.658], [2.906, 9.504, 18.14], [6.22, 0.148, 20.028], [6.252, 2.663, 19.757], [7.982, 4.018, 21.853], [7.986, 9.267, 21.848], [9.825, 7.915, 19.491], [2.732, 6.505, 23.616], [2.795, 0.144, 19.942], [2.728, 1.251, 23.601], [0.981, 4.02, 21.858], [6.235, 6.502, 23.611], [6.216, 9.42, 18.461], [4.598, 8.256, 18.0], [4.477, 4.015, 21.848], [7.98, 2.547, 23.24], [9.729, 3.695, 23.672], [4.436, 1.608, 19.53], [7.981, 8.67, 14.528], [0.978, 6.547, 21.662], [8.04, 3.033, 17.99], [6.174, 8.049, 13.521], [9.759, 5.035, 16.074], [1.009, 5.52, 18.068], [1.077, 4.971, 14.652], [2.64, 4.433, 16.123], [0.471, 9.748, 14.442], [8.278, 6.864, 16.014], [7.854, 5.576, 17.902], [5.197, 1.712, 15.082], [0.897, 8.526, 12.554], [5.166, 8.816, 11.783], [2.248, 8.884, 16.354], [5.337, 5.734, 12.415], [8.887, 0.05, 14.2], [6.272, 3.6, 15.989], [7.953, 0.204, 18.029], [6.517, 2.363, 15.445], [4.639, 5.088, 15.451], [5.16, 0.445, 14.889]]}, "structure_after_r2SCAN": {"cell_angstrom": [10.5, 10.5, 29.0], "elements": "Si O O Si O O Si O O O O O O O O O O O Si Si O Si O O O O Si Si O O Si O O Si Si O Si O Si Si O O O O Si Si O O O O O O O Si Si O O O Si Si Si O O Si O O O Si O O O Si O O O O Hf O O O O Hf O O O O Hf O O O O O O Hf O Hf O O Hf O O O O Hf Hf Hf Hf Hf O Hf Hf Hf Hf O Hf Hf Hf O Hf O O O O Hf O Hf O O O O O O O O O O Hf O O Hf O Hf O O O Y O O Y O O Y O O Y O O O Y O O B Y B", "tags": "00100110100011011001000010011011101100100111100001101101110010010111010111121121111211222212122221221222112121112122112211122111221212221122211211111111111111111111", "positions_angstrom": [[9.808, 4.388, 6.123], [6.827, 3.411, 7.917], [10.044, 6.938, 12.073], [0.954, 9.727, 6.57], [6.502, 7.398, 5.575], [3.273, 8.516, 9.309], [2.997, 4.512, 9.284], [2.878, 5.903, 8.479], [8.426, 7.409, 9.953], [0.759, 0.532, 5.585], [5.803, 4.938, 6.127], [9.678, 7.114, 7.578], [2.969, 7.283, 11.854], [2.744, 9.725, 11.383], [9.866, 4.404, 7.738], [4.701, 6.887, 10.156], [0.951, 10.298, 17.735], [4.779, 7.23, 7.412], [6.358, 0.833, 6.559], [8.727, 0.42, 11.282], [8.28, 4.0, 5.729], [10.03, 7.358, 6.015], [0.396, 3.266, 5.63], [7.738, 0.859, 7.457], [6.254, 4.648, 10.072], [0.888, 8.255, 5.889], [6.811, 3.658, 6.32], [9.104, 6.304, 10.984], [9.613, 1.502, 12.182], [4.859, 0.7, 7.275], [-0.001, 4.119, 9.199], [3.175, 5.29, 13.471], [6.277, 7.761, 19.484], [3.263, 0.778, 7.709], [5.813, 3.433, 9.126], [3.21, 4.706, 10.89], [3.914, 7.117, 8.755], [10.159, 9.804, 7.592], [5.94, 1.779, 11.464], [6.037, 6.415, 6.77], [4.265, 3.652, 8.736], [1.691, 1.614, 11.391], [6.045, 2.033, 9.88], [1.583, 3.829, 9.017], [3.889, 8.369, 10.886], [0.844, 1.93, 6.435], [7.196, 6.24, 7.928], [6.655, 10.052, 5.578], [10.175, 5.834, 5.449], [4.396, 1.312, 11.724], [10.04, 5.419, 10.024], [2.39, 1.992, 6.998], [7.898, 5.518, 11.833], [3.016, 0.785, 10.942], [7.415, 8.677, 5.972], [9.24, 9.595, 12.021], [10.12, 2.929, 10.238], [3.219, 0.934, 9.333], [9.21, 0.554, 8.104], [8.287, 7.394, 8.347], [0.972, 8.451, 15.272], [6.299, 2.237, 5.714], [8.869, 8.301, 5.327], [3.662, 5.773, 12.021], [10.222, 1.77, 7.635], [6.277, 3.224, 12.232], [7.167, 0.727, 11.789], [6.475, 4.76, 11.642], [7.6, 8.695, 7.614], [8.972, 0.43, 9.698], [2.43, 9.941, 7.239], [0.331, 2.511, 11.668], [4.679, 5.377, 17.443], [2.681, 2.476, 19.33], [4.5, 2.879, 17.684], [6.269, 8.767, 23.274], [6.3, 3.896, 17.9], [7.584, 1.552, 14.882], [2.77, 8.769, 23.276], [0.942, 2.774, 17.491], [9.694, 5.214, 19.536], [9.632, 9.309, 17.945], [4.617, 0.102, 17.593], [4.515, 6.364, 21.272], [2.565, 7.744, 18.98], [6.298, 6.471, 14.888], [4.513, 2.366, 22.848], [9.767, 6.328, 23.233], [1.017, 9.088, 21.463], [2.767, 3.514, 23.285], [10.212, 8.217, 16.285], [6.264, 1.073, 23.219], [9.806, 2.505, 19.363], [2.767, 10.204, 21.742], [1.009, 1.118, 21.263], [6.269, 10.204, 21.746], [4.513, 1.113, 21.262], [6.25, 5.224, 19.564], [9.768, 10.208, 21.749], [9.769, 8.771, 23.28], [7.885, 8.014, 17.543], [4.518, 9.086, 21.457], [8.017, 1.117, 21.266], [4.519, 7.62, 22.852], [0.977, 1.372, 19.107], [8.075, 1.458, 19.152], [1.014, 2.366, 22.853], [2.673, 3.937, 17.794], [6.262, 3.515, 23.275], [1.017, 6.501, 19.239], [7.982, 6.608, 19.165], [9.781, 4.055, 17.681], [8.02, 7.62, 22.853], [2.846, 5.24, 19.561], [6.265, 4.954, 21.752], [2.766, 4.955, 21.758], [4.527, 6.594, 19.059], [1.091, 7.188, 14.265], [1.018, 7.622, 22.858], [9.765, 1.075, 23.223], [0.588, 3.627, 12.756], [9.704, -0.019, 19.636], [5.168, 9.616, 14.675], [9.767, 4.958, 21.759], [8.02, 6.366, 21.27], [2.964, 9.343, 17.799], [6.269, -0.021, 19.631], [6.293, 2.497, 19.392], [8.018, 3.84, 21.466], [8.021, 9.089, 21.46], [9.869, 7.735, 19.158], [2.767, 6.327, 23.229], [2.834, -0.026, 19.571], [2.763, 1.073, 23.214], [1.016, 3.841, 21.471], [6.27, 6.324, 23.223], [6.261, 9.243, 18.072], [4.638, 8.094, 17.647], [4.512, 3.837, 21.46], [8.015, 2.368, 22.852], [9.764, 3.517, 23.285], [4.483, 1.444, 19.153], [8.001, 8.616, 14.4], [1.013, 6.369, 21.275], [8.069, 2.862, 17.622], [6.208, 8.036, 13.396], [9.773, 4.878, 15.764], [1.051, 5.356, 17.677], [1.112, 4.898, 14.441], [2.711, 4.233, 15.81], [0.533, 9.679, 14.256], [8.342, 6.691, 15.701], [7.891, 5.408, 17.56], [5.198, 1.632, 14.811], [0.878, 8.5, 12.37], [5.18, 8.875, 11.687], [2.355, 8.729, 16.017], [5.334, 5.717, 12.346], [8.942, -0.026, 14.147], [6.298, 3.529, 15.664], [8.013, 0.034, 17.625], [6.52, 2.286, 15.146], [4.671, 5.007, 15.147], [5.154, 0.354, 14.753]]}, "run_times": ["melt and quench of 2 cells with the learned potential PET-MAD, 64 runs (164 atoms): 1,966 to 5,581 s each on 4 vCPUs (AMD EPYC, Intel Xeon).", "r²SCAN relaxation, 127 runs (164 atoms): 121 to 955 s each on 16 vCPUs (AMD EPYC, Intel Xeon).", "HSE06 single point, 4 runs (164 atoms): 541 to 671 s each on 16 vCPUs (AMD EPYC)."]}